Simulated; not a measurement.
{"formula": "Sc5Ga4Al", "space_group": "P4/mmm", "property": "orbital make-up of the electronic states", "method": {"name": "r²SCAN, with Löwdin's projections of the states", "program": "our DFT code", "known_error": "In our tests on 61 crystals, our DFT code and VASP agreed within 0.05 eV on a centre and 1 point on a share nine times in ten, but another choice of orbitals often changes a share by 10 to 60% of itself, and typically moves a centre by 0.1 eV, or by 0.3 for an early metal's d and 0.7 for a metal's p."}, "notes": ["Our DFT code projects the states on free atoms' orbitals, made orthogonal by Löwdin's method, and our own script averages over energy, so counts and shares are approximate.", "A shell's centre is the mean energy of the middle 80% of its filled states, over all its element's atoms, and its marks are the means around their 10% and 90% points. Its count includes its share of the bonds, so a formally empty shell has one too.", "Energies are from the Fermi level, and states are counted down to −17 eV. A shell may have gaps between its marks, so its centre is a mean and needn't be a level. Weight in a distant band can pull a mark far out, and the centre too.", "Densities of states are of both spins, and are converged to about 5%, except beside narrow peaks and in dips. Those at the Fermi level are averaged over about 0.1 eV, so beside a steep edge they take in its tail.", "The rest of the states lies in shells that aren't named, such as most elements' outer s, or in no orbital, as between the atoms. Most metals' empty p shells aren't projected on, so their neighbours' counts and shares take in part of that weight.", "The d shell of Sc is wide enough to take in part of the neighbours' states, so its weight in the filled states and at the Fermi level can be too high."], "values": {"filled_shells": {"Sc 3d": {"electrons_per_atom": 1.9, "centre_eV": -2.01, "lower_mark_eV": -5.8, "upper_mark_eV": -0.3}, "Ga 4s": {"electrons_per_atom": 1.2, "centre_eV": -6.84, "lower_mark_eV": -8.6, "upper_mark_eV": -3.7}, "Ga 4p": {"electrons_per_atom": 2.4, "centre_eV": -2.79, "lower_mark_eV": -6.4, "upper_mark_eV": -1.0}, "Al 3p": {"electrons_per_atom": 2.3, "centre_eV": -2.82, "lower_mark_eV": -6.1, "upper_mark_eV": -1.1}}, "states_at_the_fermi_level_per_eV_per_atom": 0.39, "mean_states_per_eV_per_atom_in_ranges_from_the_fermi_level": {"−1.5 to 0 eV": 0.45, "−0.3 to 0 eV": 0.38, "0 to 0.3 eV": 0.44, "0 to 1.5 eV": 1.1}, "shares_at_the_fermi_level_percent": {"Sc 3d": 71, "Ga 4p": 13, "Ga 4s": 4, "Al 3p": 3, "the rest": 8}, "states_at_the_fermi_level_per_eV_per_atom_of_its_element": {"Sc 3d": 0.56, "Ga 4s": 0.043, "Ga 4p": 0.13, "Al 3p": 0.11}}, "structure": {"cell": {"a": 3.343, "c": 16.747}, "sites": [["Sc", "1a", 0, 0, 0], ["Sc", "2g", 0, 0, 0.1994], ["Sc", "2g", 0, 0, 0.3974], ["Ga", "2h", 0.5, 0.5, 0.0997], ["Ga", "2h", 0.5, 0.5, 0.2992], ["Al", "1d", 0.5, 0.5, 0.5]], "relaxed_in": "r²SCAN", "starting_structure": "a calculated one from the Alexandria database"}, "ground_state": {"method": "r²SCAN", "program": "our DFT code", "energy_above_hull_meV_per_atom": 55, "magnetic_order": "none"}, "notes_on_the_results": {"notes": ["Within 1.5 eV of the Fermi level the density of states, per eV and atom and averaged over about 0.1 eV, is highest (1.57) at +0.80 eV. Within 1.5 eV of the Fermi level it is lowest (0.36) at −0.10 eV."]}, "run_times": {"this_property": ["Our DFT code, r²SCAN single point with density of states (10 atoms, 363 k-points, 1,600-point k-mesh for the density of states): 20 s on 16 vCPUs (AMD EPYC)."]}}